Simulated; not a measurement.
{"step": "MoO2Br2* + Si* → MoO2Br* + SiBr*", "covered_by": "O*, 15 in the cell, or 12.1 a nm²", "face": "tetragonal MoSi₂(112)", "about": "Part of a network of reactions for the thermal atomic layer deposition of MoSi2 on itself. The slab was cut from the crystal at rev-vdW-DF2's lattice (a = 3.215, c = 7.867 Å), and is 8.3 Å thick, with its lowest 57% of atoms held and Si outermost. In rev-vdW-DF2 it had the lowest surface energy of 19 endings of 9 low-index faces that aren't polar, each in its smallest cell, at chemical potentials midway between those of the film's equilibria with its two neighbouring solids. In rev-vdW-DF2's tests of this slab with Cl, CO and an adatom, a finer k-mesh than the energies' moved an energy of adsorption by up to 0.02 eV (1.8%), a wider cell (where the site was the same) by 0.03 eV (2.3%), and more held layers by 0.09 eV (7.4%), where the percentages are of those energies' mean size. Its outer atoms shift off their symmetric places, in patterns that lie within 0.02 eV a cell of one another. The film is taken to be this form of the crystal, though it may grow in another, or be amorphous.", "method": "Plane-wave PAW DFT in our DFT code. rev-vdW-DF2 made the structures and vibrations, from starts that learned potentials proposed, and r²SCAN+rVV10, optB88-vdW and RPBE are single points on those structures. optB88-vdW is close kin to rev-vdW-DF2, so their agreement shows little. RPBE has no dispersion, so it binds large fragments too weakly, to the slab and to each other. A star marks what is adsorbed. Energies are electronic, with no zero-point energy unless they say so. PET-MAD ran with D3 dispersion. The slab is Mo24Si60, with its lowest 48 atoms held, in a cell of 1.24 nm² by 25 Å, with a dipole correction. Its k-mesh is 2×2 shifted for structures and 3×3 for energies, which are extrapolated from a Gaussian smearing of 0.2 eV. Each energy had a search for lower electronic states. rev-vdW-DF2's also tested for a magnet, and the other methods have spin only where it found one. In a bond or a structure the slab's atoms are marked (s) and the layer's (l), and z is from the slab's highest atom under the layer alone. Atoms count as bonded within 1.22 times the sum of their covalent radii plus 0.1 Å, and hollows of different stacking aren't told apart. Wavenumbers are with the slab held still, so by the reduced mass the stretch of a bond to one of its atoms is too low, by up to about half where that atom is much the lighter. The layer is held still too, so the stretch of a heavy atom's bond to one of its light atoms can be several times too low. The layer's copies are spectators, and whatever the equation names is added to them. Every structure has that same count, which stay whole on the slab but are arranged anew, and its energy is taken against the layer alone, as its own search arranged it, which needn't be the lowest way. What is added can squeeze the spectators into the rest of a small cell, which can cost more than on a wide face at this coverage. Only a metal atom that is added, bare or in a complex, may bond to spectators, and not if one of its ligands is their like. Any other bond to one counts as another species, and so as another step. Whether such a layer would form, or last at a process's temperature, isn't tested here. Each reactant and product is at its lowest found, in a cell of its own with the whole layer. But MoO2Br2* was sought by landing the free molecule, so a lower form may lie behind a barrier. A path may pass through such a form, and the values still count from the given one.", "the_layer_alone_in_rev-vdW-DF2": {"copies_by_their_bonds": {"O to 2 Si": 9, "O to 1 Mo and 2 Si": 6}, "it_rebuilds_the_face": "It moves atoms of the slab by up to about 1.5 Å."}, "search": "The learned potential PET-MAD began 36 scans and 80 guesses with the bonds half made, tried tops in 112 further arrangements of the spectators, and refined the lowest. A further search put DFT's top on the clean face among the spectators. DFT tried only the lowest few paths, and a lower one may exist. Moves between sites, of the spectators too, are taken to be faster than the step.", "known_errors": ["Against 15 barriers of small molecules on Ru, Rh, Ir and NiAl, derived from measurements (three are those of functionals that match molecular beams, one of them RPBE), the mean absolute error was 0.41 eV (46% of the mean size) in rev-vdW-DF2, 0.50 (55%) in r²SCAN+rVV10, 0.35 (39%) in optB88-vdW and 0.16 (18%) in RPBE. On average rev-vdW-DF2 put the 7 from the gas 0.56 eV (77%) too low, the 5 splittings on the surface 0.29 eV (31%) too low and the 3 recombinations 0.28 eV (22%) too high. In rev-vdW-DF2, 29 differences between them of over 0.2 eV (0.87 on average) were 58% off, and 86% had the right sign. So rev-vdW-DF2 missed our pass mark (0.2 eV and 25%, with differences under 50% off and 85% right in sign). RPBE met it. Trends between faces are barely tested. No measured case had a halogen, a precursor or a large ligand, or was on Mo or a silicide.", "In all 26 whole reactions that were checked against tabulated enthalpies (of metal halides, carbonyls and RuO₄), all four methods put the way from the gaseous precursor to the film too far uphill, by a mean 1.6 to 1.9 eV a molecule (47% to 57% of the mean size). Their spread doesn't show this error, and how it's shared among the steps is unknown.", "That check is of clean faces. Among spectators only two values were checked, water's binding among O on Ru and CO's barrier to burning among O on Rh (with 0.44 of a layer, against the measured 0.5), and the mean absolute error was 0.18 eV (20% of the mean size) in rev-vdW-DF2, 0.33 (37%) in r²SCAN+rVV10, 0.18 (21%) in optB88-vdW and 0.27 (30%) in RPBE. These are too few for a pass.", "A lower arrangement may exist. A fragment that is no step's reactant has seldom had such a start.", "Of 161 random states and tops on covered faces, a search twice as long from another seed found one lower by over 0.1 eV for 29 (18%), by 1.12 eV at most, and only a higher one for 25. It found one for 1 of the 2 that had none.", "In 14 random cases with no spin in the narrower cells, VASP's r²SCAN+rVV10 gave the saddles' heights over their two ends within 0.008 eV of this program's on average (1.0% of their mean size), and 0.04 eV at worst."], "outcome": "The top is a saddle that was converged on DFT's forces, with a negative curvature along its mode. DFT relaxations from its two sides gave the structures before and after it. Those could stop at 0.05 eV/Å, so either may be a shelf and no true minimum.", "top_above_the_reactants_eV": {"covered": {"rev-vdW-DF2": 2.78, "r²SCAN+rVV10": 3.01, "optB88-vdW": 2.85, "RPBE": 4.05, "range": "1.27 eV, 40% of their mean size (0.23 eV without RPBE)"}, "clean": {"rev-vdW-DF2": 0.98, "r²SCAN+rVV10": 0.87, "optB88-vdW": 0.9, "RPBE": 1.0}}, "top_above_the_products_eV": {"covered": {"rev-vdW-DF2": 2.82, "r²SCAN+rVV10": 2.35, "optB88-vdW": 3.28, "RPBE": 3.32, "range": "0.97 eV, 33% of their mean size (0.93 eV without RPBE)"}, "clean": {"rev-vdW-DF2": 1.48, "r²SCAN+rVV10": 1.61, "optB88-vdW": 1.31, "RPBE": 1.77}}, "reaction_energy_eV": {"covered": {"rev-vdW-DF2": -0.04, "r²SCAN+rVV10": 0.66, "optB88-vdW": -0.43, "RPBE": 0.73, "range": "1.16 eV, 249% of their mean size (1.09 eV without RPBE)", "signs": "differ"}, "clean": {"rev-vdW-DF2": -0.5, "r²SCAN+rVV10": -0.74, "optB88-vdW": -0.41, "RPBE": -0.76}}, "rise_of_the_top_from_the_clean_face_eV": {"rev-vdW-DF2": 4.51, "r²SCAN+rVV10": 4.05, "optB88-vdW": 4.63, "RPBE": 5.05, "range": "1.00 eV, 22% of their mean size (0.58 eV without RPBE)", "signs": "agree"}, "rates": {"about": "By transition-state theory, at kT/h over the highest in free energy of the top and the two sides, with no tunnelling, diffusion or count of equivalent paths. Where two fragments meet, a constant is per site, and is to be multiplied by both coverages. The adsorbate's atoms vibrate harmonically on a rigid slab, with imaginary modes and those under 50 cm⁻¹ raised to that, which understates the entropy of what is loosely bound. They leave out the layer's own vibrations and the entropy of its arrangements.", "°C": [200, 300, 400], "forward": {"rev-vdW-DF2_zero_point_change_to_the_top_eV": 0.01, "rev-vdW-DF2_prefactor_over_the_top_at_300_°C_per_s": "4.2e+10", "log10_rate_constant_per_s": {"rev-vdW-DF2": [-19.0, -13.9, -10.3], "r²SCAN+rVV10": [-21.5, -15.9, -12.0], "optB88-vdW": [-19.8, -14.5, -10.8], "RPBE": [-32.7, -25.1, -19.9], "range": [13.7, 11.2, 9.6], "range_without_RPBE": [2.5, 2.0, 1.7]}}, "backward": {"rev-vdW-DF2_zero_point_change_to_the_top_eV": 0.03, "rev-vdW-DF2_prefactor_over_the_top_at_300_°C_per_s": "8.2e+10", "log10_rate_constant_per_s": {"rev-vdW-DF2": [-19.4, -14.1, -10.4], "r²SCAN+rVV10": [-14.4, -10.0, -6.9], "optB88-vdW": [-24.3, -18.2, -13.9], "RPBE": [-24.7, -18.5, -14.2], "range": [10.3, 8.5, 7.3], "range_without_RPBE": [9.9, 8.2, 7.0]}}}, "in_rev-vdW-DF2": {"apart": {"MoO2Br2*": "O to 1 Si", "Si*": "Si to 2 Mo and 3 Si", "MoO2Br*": "Mo to 2 Si; Br to 1 Si; O to 1 Si", "SiBr*": "Si to 1 Mo and 2 Si; Br to 1 Si"}, "along_the_path": {"before": {"eV_against_the_top_on_the_structures_mesh": -0.24, "parting_Mo1–Br3_Å": 2.67, "forming_Br3–Si6_Å": 3.76, "bonded": "Mo to 1 Mo and 5 Si; Br to 1 Si (×2); O to 1 Si; O to 1 Mo and 1 Si; Si to 1 Mo and 4 Si"}, "top": {"eV_against_the_top_on_the_structures_mesh": 0.0, "parting_Mo1–Br3_Å": 2.75, "forming_Br3–Si6_Å": 3.48, "bonded": "Mo to 1 Mo and 5 Si; Br to 1 Si (×2); O to 1 Si (×2); Si to 1 Mo and 4 Si"}, "after": {"eV_against_the_top_on_the_structures_mesh": -1.5, "parting_Mo1–Br3_Å": 3.9, "forming_Br3–Si6_Å": 2.3, "bonded": "Mo to 1 Mo and 5 Si; Br to 1 Si; O to 1 Si (×2); Si to 1 Mo and 4 Si"}}, "at_the_top": {"bonds_to_the_slab_Å": {"Mo1–Si(s)": [2.5, 2.6, 2.64, 2.67, 2.94], "Mo1–Mo(s)": [3.23], "Br2–Si(s)": [2.36], "Br3–Si(s)": [2.41], "O4–Si(s)": [1.67], "O5–Si(s)": [1.67], "Si6–Si(s)": [2.32, 2.37, 2.4, 2.41], "Si6–Mo(s)": [2.8]}, "own_bonds_Å": {"Mo1–Br2": 2.73, "Mo1–Br3": 2.75, "Mo1–O4": 1.89, "Mo1–O5": 1.91}, "bader_charge_e": -2.24, "bader_charges_e": {"Mo1": 1.27, "Br2": -0.49, "Br3": -0.43, "O4": -1.26, "O5": -1.26, "Si6": -0.05}, "work_function_eV": {"the_layer_alone": 5.82, "with_it": 6.13}, "wavenumbers_cm-1": "59 77 87 114 122 157 173 179 194 207 235 251 305 376 536 647 668 693", "to_the_nearest_spectators_Å": ["O5–O(l) 2.44", "O4–O(l) 2.59", "Si6–O(l) 2.75"], "structure_Å": "Mo1 0.00 0.00 0.24; Br2 -1.53 1.13 2.20; Br3 0.48 -2.18 1.84; O4 1.36 0.87 1.22; O5 -1.73 -0.78 0.01; Si6 3.11 -3.11 -0.24; Si(s) 0.45 0.11 -2.36; Mo(s) -0.37 2.43 -1.85; Si(s) 2.42 1.09 -0.04; Si(s) -1.26 -1.61 -1.37; Si(s) -2.08 2.06 0.11; Si(s) 0.95 -2.18 -0.52; Si(s) 3.72 -3.14 -2.55; Mo(s) 2.78 -0.80 -1.77; Si(s) 2.44 -5.42 -0.11; Si(s) 5.24 -2.20 -0.07; O(l) -3.91 -1.86 -0.17; O(l) 3.84 1.40 0.72; O(l) 3.76 -5.51 0.95"}}, "notes": ["MoO2Br2* is bound differently on the clean face (Mo to 1 Mo and 3 Si; Br to 1 Si; O to 1 Si (×2)), so the two faces' values are of unlike states."], "doubts": ["Some of these results are doubtful; see the notes after them."], "notes_on_the_results": {"doubts": ["MoO2Br2*, with the layer, moves an atom of the slab by about 1.94 Å, so it doesn't simply lie on the face as that was cut.", "On PET-MAD 11 of 56 starts of MoO2Br2* broke up, so it may split where it reaches the slab, as most of those starts put it in a ready hole in the layer. Its state is only the lowest that stayed whole.", "In rev-vdW-DF2 3 of 5 starts of MoO2Br2* on the clean face didn't stay as they were. The lowest of those became MoO2* + 2 Br*, 1.08 eV below the given state, which may be short-lived.", "Si*, with the layer, moves an atom of the slab by about 1.67 Å, so it doesn't simply lie on the face as that was cut.", "MoO2Br*, with the layer, moves an atom of the slab by about 1.46 Å, so it doesn't simply lie on the face as that was cut.", "MoO2Br* on the clean face moves distant atoms of the slab by up to 0.41 Å, so its energy may include a change of the face itself.", "SiBr*, with the layer, moves an atom of the slab by about 1.45 Å, so it doesn't simply lie on the face as that was cut.", "SiBr* on the clean face moves distant atoms of the slab by up to 0.43 Å, so its energy may include a change of the face itself.", "On a rigid slab the saddle has no imaginary mode, so its lowest one is left out of the rates.", "The top, with the layer, moves an atom of the slab by about 1.75 Å, so it doesn't simply lie on the face as that was cut."]}, "run_times": ["a search for a fragment's layers with the learned potential PET-MAD (105 atoms): 2,355 s on 16 vCPUs (AMD EPYC).", "anneals by molecular dynamics, and relaxations with a learned potential, and not DFT (99 atoms): 109 s on one shared H100.", "relaxations with a learned potential, and not DFT (99 atoms): 1 s on one shared H100.", "rev-vdW-DF2 relaxation of a slab in our DFT code, 5 runs (99 atoms): 56 to 175 s each on 16 vCPUs (AMD EPYC, Intel Xeon).", "rev-vdW-DF2 single point on a slab in our DFT code, with a search for lower electronic states, 2 runs (99 atoms): 24 to 189 s each on 16 vCPUs (AMD EPYC).", "a search for a fragment's poses with the learned potential PET-MAD (89 atoms): 1,101 s on 16 vCPUs (AMD EPYC).", "a search for a step's saddles with the learned potential PET-MAD, 3 runs (90 to 105 atoms): 2,033 to 4,096 s each on 16 vCPUs (AMD EPYC, Intel Xeon).", "a search for a fragment's poses among spectators with the learned potential PET-MAD (104 atoms): 1,011 s on 16 vCPUs (AMD EPYC).", "rev-vdW-DF2 search for a saddle and its ends in our DFT code, with the learned potential PET-MAD choosing the steps, 3 runs (105 atoms): 593 to 4,045 s each on 16 vCPUs (AMD EPYC, Intel Xeon).", "r²SCAN+rVV10 single point on a slab in our DFT code, with a search for lower electronic states, 2 runs (99 to 105 atoms): 122 to 173 s each on 16 vCPUs (AMD EPYC, Intel Xeon).", "optB88-vdW single point on a slab in our DFT code, with a search for lower electronic states, 2 runs (99 to 105 atoms): 39 to 46 s each on 16 vCPUs (AMD EPYC).", "RPBE single point on a slab in our DFT code, with a search for lower electronic states, 2 runs (99 to 105 atoms): 28 to 117 s each on 16 vCPUs (AMD EPYC, Intel Xeon).", "rev-vdW-DF2 single point on a slab in our DFT code, with a search for lower electronic states (105 atoms): 234 s on 32 vCPUs (Intel Xeon).", "rev-vdW-DF2 force constants of an adsorbate by finite differences in our DFT code (105 atoms): 735 s on 16 vCPUs (AMD EPYC)."]}